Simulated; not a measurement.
{"formula": "MgSiN2", "space_group": "I-42d", "property": "Seebeck coefficient against doping and temperature", "of": {"carriers": "electrons"}, "method": {"name": "Boltzmann equation at a constant relaxation time, on HSE06's bands with spin–orbit coupling, as our own script fitted them to its levels and r²SCAN's", "program": "The DFT code and BoltzTraP2 26.3.1", "known_error": "In our only tests with gaps over 1 eV in r²SCAN, on three oxides and TiCoSb, whose gaps reach 2.2 eV, it fell short of all 14 measured coefficients, typically by a third."}, "notes": ["BoltzTraP2 interpolated the bands from 180 k-points that symmetry leaves distinct, and misses further points near the edges by about 2 meV.", "Each mass is that of one parabolic band with as many electrons and the same conductivity or Seebeck coefficient.", "The values without an axis are for grains of all orientations side by side.", "While one sign of carrier conducts, the coefficient depends on how the relaxation time changes with energy, and not on its length. The second set of values has scattering in proportion to the density of states, which in doped crystals missed measurements by more, nearly always falling short, and sometimes had the wrong sign.", "The highest power factor is sought among the dopings of 10¹⁷ to 10²¹ per cm³ that give the coefficient the carriers' own sign, and leave the Fermi level within 0.5 eV of the gap.", "Doping only moves the Fermi level in the static crystal's bands, which is crude at 10²¹ per cm³. Phonon drag and polarons are left out, and whether the crystal can be so doped or so heated isn't calculated.", "The remaining notes are on the crystal's structure and ground state.", "The gap in r²SCAN is typically 20 to 30% too narrow, by our tests."], "caution": "Some of these results are doubtful; see the notes after them.", "values": {"net_doping_per_cm3": [1e+18, 1e+19, 1e+20, 1e+21], "seebeck_coefficient_microvolt_per_K": {"300 K": [-379, -191, -57, null], "600 K": [-469, -274, -106, null], "900 K": [-522, -326, -145, null]}, "seebeck_coefficient_with_scattering_by_density_of_states_microvolt_per_K": {"300 K": [-331, -151, -37, null], "600 K": [-422, -230, -75, null], "900 K": [-474, -279, -108, null]}, "seebeck_coefficient_by_axis_microvolt_per_K": {"a": {"300 K": [-379, -191, -57, null], "600 K": [-468, -274, -106, null], "900 K": [-521, -325, -145, null]}, "c": {"300 K": [-380, -191, -58, null], "600 K": [-470, -275, -107, null], "900 K": [-523, -326, -146, null]}}, "conductivity_over_relaxation_time_1e18_per_ohm_m_s": {"300 K": [0.068, 0.68, 6.6, null], "600 K": [0.067, 0.67, 6.5, null], "900 K": [0.066, 0.66, 6.5, null]}, "conductivity_over_relaxation_time_by_axis_1e18_per_ohm_m_s": {"a": {"300 K": [0.065, 0.65, 6.2, null], "600 K": [0.064, 0.64, 6.2, null], "900 K": [0.063, 0.63, 6.1, null]}, "c": {"300 K": [0.074, 0.74, 7.3, null], "600 K": [0.073, 0.73, 7.2, null], "900 K": [0.073, 0.73, 7.2, null]}}, "fermi_level_above_the_conduction_band_bottom_eV": {"300 K": [-0.05, 0.02, 0.19, null], "600 K": [-0.15, -0.02, 0.17, null], "900 K": [-0.28, -0.09, 0.15, null]}, "conductivity_mass_in_electron_masses": {"300 K": [0.41, 0.42, 0.43, null], "600 K": [0.42, 0.42, 0.43, null], "900 K": [0.43, 0.43, 0.44, null]}, "seebeck_mass_in_electron_masses": {"300 K": [0.41, 0.41, 0.42, null], "600 K": [0.41, 0.41, 0.42, null], "900 K": [0.42, 0.42, 0.42, null]}, "highest_power_factor_over_relaxation_time_1e10_W_per_m_K2_s": {"300 K": 2.7, "600 K": 7.6, "900 K": 14}, "doping_at_that_power_factor_per_cm3": {"300 K": 2e+19, "600 K": 7e+19, "900 K": 1e+20}, "seebeck_coefficient_at_that_power_factor_microvolt_per_K": {"300 K": -129, "600 K": -130, "900 K": -133}, "gap_of_these_bands_eV": 4.74}, "structure": {"cell": {"a": 4.592, "c": 8.012}, "sites": [["Mg", "4a", 0, 0, 0], ["Si", "4b", 0, 0, 0.5], ["N", "8d", 0.3126, 0.25, 0.125]], "relaxed_in": "r²SCAN", "starting_structure": "a calculated one from the Materials Project"}, "ground_state": {"method": "r²SCAN", "program": "dft", "energy_above_hull_meV_per_atom": 33, "magnetic_order": "none"}, "notes_on_the_results": {"notes": ["The bands are r²SCAN's, corrected by a fit to HSE06's own levels at 60 k-points. Near the edges the fit misses a point that is left out of it by about 1 meV, on average.", "The bands have a gap of 4.74 eV, against a gap of 4.05 eV in r²SCAN with spin–orbit coupling.", "Within 0.3 eV of their bottom, the conduction bands have minima at Γ (one valley).", "A null Seebeck coefficient at one doping is where the Fermi level would lie over 0.5 eV beyond the gap, which wasn't calculated.", "The remaining notes are on the crystal's structure and ground state.", "The crystal lies 33 meV per atom above another structure of this formula, one from the Materials Project in space group Pna2_1."]}, "run_times": {"this_property": ["r²SCAN+SOC single point with band energies, 2 runs (8 atoms, 5×5×5 k-mesh): 8 s (bands at 50 k-points) and 13 s (bands at 139 k-points) on 16 vCPUs (AMD EPYC).", "r²SCAN+SOC single point with band energies, 3 runs (8 atoms, 5×5×5 k-mesh): from 10 s (bands at 12 k-points) to 13 s (bands at 25 k-points) on 4 vCPUs (AMD EPYC), summing to 33 s.", "Gaussian-process model of a hybrid's correction to the bands, 3 runs: 2 to 3 s each on 4 vCPUs (AMD EPYC), summing to 7 s.", "HSE06+SOC single point with band energies, 2 runs (8 atoms, 75 k-points, light settings): 42 s (bands at 20 k-points) and 46 s (bands at 28 k-points) on 16 vCPUs (AMD EPYC).", "BoltzTraP2, band interpolation and Boltzmann transport (8 atoms, 14 bands, 180 irreducible k-points): 12 s on 4 vCPUs (AMD EPYC).", "BoltzTraP2, band interpolation and search for valleys (8 atoms, 14 bands, 180 irreducible k-points): 5 s on 4 vCPUs (AMD EPYC).", "Together these used 33 vCPU-minutes."]}}